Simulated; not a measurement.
{"formula": "RuIrBi6", "space_group": "C2/m", "property": "Mössbauer parameters", "of": {"nucleus": "193Ir"}, "method": {"name": "r²SCAN+rVV10", "program": "dft", "known_error": "These runs use's own PAW data, which differ from the ground state's."}, "notes": ["Spin–orbit coupling is left out, which can move the gradients at and beside Ir and Bi. In our tests it moved some heavy elements' by next to nothing, and Bi's in Bi₂Se₃ by over half."], "caution": "The crystal's structure or ground state is in some doubt; see the notes after the results.", "values": {"sites": {"Ir": {"isomer_shift_mm_per_s": -0.62, "quadrupole_splitting_mm_per_s": 0.39, "Vzz_1e21_V_per_m2": 2.56, "asymmetry": 0.05, "Vzz_axis": "at 65° to its shortest bond (to Bi)"}}}, "structure": {"cell": {"a": 13.631, "b": 9.671, "c": 9.663, "beta": 134.78}, "sites": [["Ru", "4e", 0.25, 0.25, 0], ["Ir", "4f", 0.25, 0.25, 0.5], ["Bi", "4i", 0.16, 0, 0.5035], ["Bi", "4i", 0.17, 0, 0.8294], ["Bi", "8j", 0.0016, 0.3423, 0.6664], ["Bi", "8j", 0.1575, 0.1657, 0.1567]], "relaxed_in": "r²SCAN+rVV10", "starting_structure": "a calculated one from the Alexandria database"}, "ground_state": {"method": "r²SCAN+rVV10", "program": "dft", "energy_above_hull_meV_per_atom": 68, "magnetic_order": "none"}, "notes_on_the_results": {"notes": ["The parameters are for atoms at rest. Velocities are for the γ ray of 73 keV. The splitting has the sign of eQVzz, for the ground level's tabulated quadrupole moment Q of +751 mb (Stone, IAEA, INDC(NDS)-0833, 2021).", "At Ir, a coarser mesh of k-points changes the quadrupole splitting by 0.04 mm/s.", "By Löwdin's projections in the DFT code, Ir's d orbitals hold 8.22 electrons, and dxy + dx²−y² − (dxz + dyz)/2 − dz² is −0.03, with z along the axis of Vzz. These counts move charge from anions to cations, so they compare only between sites with like neighbours, and to about 0.03 electron. A positive imbalance makes Vzz more positive, but uneven p orbitals, which aren't counted, often outweigh it.", "The isomer shift is against Ir metal, from the density at the nucleus by a straight line that is fitted to the measured shifts of 7 sites. So few sites make the known error itself unsure, and five of them are complex ions, which we calculated in salts of our own choice.", "The remaining notes are on the crystal's structure and ground state.", "Spin–orbit coupling takes the ground state's density of states at the Fermi level from 0.89 to 0.58 per eV per atom. So large a change may come from a sharp peak, and is then unreliable."]}, "run_times": {"this_property": ["r²SCAN+rVV10 single point with electric field gradients (16 atoms, 448 k-points): 54 s on 16 vCPUs (Intel Xeon).", "r²SCAN+rVV10 single point with electric field gradients on a coarser k-mesh as a check (16 atoms, 192 k-points): 2.0 min on 4 vCPUs (Intel Xeon).", "r²SCAN+rVV10 single point (16 atoms, 192 k-points): 29 s on 16 vCPUs (AMD EPYC).", "Together these used 30 vCPU-minutes."]}}